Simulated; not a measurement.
{"formula": "La2IrZn5", "space_group": "Cmcm", "property": "orbital make-up of the electronic states", "method": {"name": "r²SCAN, with Löwdin's projections of the states", "program": "our DFT code", "known_error": "In our tests on 61 crystals, our DFT code and VASP agreed within 0.05 eV on a centre and 1 point on a share nine times in ten, but another choice of orbitals often changes a share by 10 to 60% of itself, and typically moves a centre by 0.1 eV, or by 0.3 for an early metal's d and 0.7 for a metal's p."}, "notes": ["Our DFT code projects the states on free atoms' orbitals, made orthogonal by Löwdin's method, and our own script averages over energy, so counts and shares are approximate.", "A shell's centre is the mean energy of the middle 80% of its filled states, over all its element's atoms, and its marks are the means around their 10% and 90% points. Its count includes its share of the bonds, so a formally empty shell has one too.", "In our tests against measurement (in arXiv:1505.05245 and arXiv:2007.11150), r²SCAN put the d states of Zn and Cd 1.6 to 3.2 eV too high.", "Energies are from the Fermi level, and states are counted down to −12 eV, or −17 for La 5d and Zn 3d. A shell may have gaps between its marks, so its centre is a mean and needn't be a level. Weight in a distant band can pull a mark far out, and the centre too.", "Densities of states are of both spins, and are converged to about 5%, except beside narrow peaks and in dips. Those at the Fermi level are averaged over about 0.1 eV, so beside a steep edge they take in its tail.", "The d shell of La is wide enough to take in part of the neighbours' states, so its weight in the filled states and at the Fermi level can be too high.", "The f shell of La is empty in the free atom, so its count is mixed in from other states, and its weight in the filled states and at the Fermi level depends much on the projection.", "These states are calculated without spin–orbit coupling, which would split Ir 5d."], "caution": "Some of these results are doubtful; see the notes after them.", "values": {"filled_shells": {"La 5d": {"electrons_per_atom": 2.7, "centre_eV": -2.27, "lower_mark_eV": -5.8, "upper_mark_eV": -0.3}, "La 4f": {"electrons_per_atom": 0.2, "centre_eV": -1.49, "lower_mark_eV": -4.2, "upper_mark_eV": -0.2}, "Ir 5d": {"electrons_per_atom": 8.3, "centre_eV": -2.13, "lower_mark_eV": -3.2, "upper_mark_eV": -1.1}, "Zn 3d": {"electrons_per_atom": 10.0, "centre_eV": -7.36, "lower_mark_eV": -7.9, "upper_mark_eV": -6.9}}, "states_at_the_fermi_level_per_eV_per_atom": 0.6, "mean_states_per_eV_per_atom_in_ranges_from_the_fermi_level": {"−1.5 to 0 eV": 0.51, "−0.3 to 0 eV": 0.63, "0 to 0.3 eV": 0.55, "0 to 1.5 eV": 0.49}, "shares_at_the_fermi_level_percent": {"La 5d": 42, "Ir 5d": 9, "La 4f": 5, "Zn 3d": 1, "the rest": 44}, "states_at_the_fermi_level_per_eV_per_atom_of_its_element": {"La 5d": 1.01, "La 4f": 0.11, "Ir 5d": 0.41, "Zn 3d": 0.009}}, "structure": {"cell": {"a": 4.317, "b": 16.395, "c": 9.034}, "sites": [["La", "4a", 0, 0, 0], ["La", "4c", 0, 0.1881, 0.25], ["Ir", "4c", 0, 0.5572, 0.25], ["Zn", "4c", 0, 0.4016, 0.25], ["Zn", "8f", 0, 0.1898, 0.6119], ["Zn", "8f", 0, 0.3483, 0.5143]], "relaxed_in": "r²SCAN", "starting_structure": "a calculated one from the Alexandria database"}, "ground_state": {"method": "r²SCAN", "program": "our DFT code", "energy_above_hull_meV_per_atom": 54, "magnetic_order": "none"}, "notes_on_the_results": {"notes": ["Within 1.5 eV of the Fermi level the density of states, per eV and atom and averaged over about 0.1 eV, is highest (0.65) at −0.35 eV. Within 1.5 eV of the Fermi level it is lowest (0.29) at −1.35 eV.", "The rest of the states lies in shells that aren't named, such as most elements' outer s, or in no orbital, as between the atoms. At the Fermi level it is so large that the named shells are a poor description. Most metals' empty p shells aren't projected on, so their neighbours' counts and shares take in part of that weight."]}, "run_times": {"this_property": ["Our DFT code, r²SCAN single point with density of states (16 atoms, 324 k-points, 2,048-point k-mesh for the density of states): 84 s on 16 vCPUs (AMD EPYC)."]}}